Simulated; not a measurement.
{"formula": "C3H7N11O2", "space_group": "Cc", "property": "effective masses", "method": {"name": "r²SCAN+rVV10 without spin–orbit coupling or phonons, as the bare bands' conductivity masses, averaged over each edge's carriers at 300 K", "program": "The DFT code and BoltzTraP2 26.3.1"}, "notes": ["A carrier's mass is the harmonic mean over directions.", "The distance to the next band is the least at one k-point, among the states within 0.1 eV of the edge.", "Values are capped at 50 mₑ. A heavier mass is only rough, and the interpolation's noise can make it far too light.", "Coordinates of k are in the reciprocal axes of the conventional cell."], "caution": "Some of these results are doubtful; see the notes after them.", "structure": {"cell": {"a": 14.128, "b": 3.52, "c": 17.716, "beta": 108.57}, "sites": [["C", "4a", 0, 0.0058, 0], ["C", "4a", 0.1926, 0.0602, 0.533], ["C", "4a", 0.2285, 0.2157, 0.149], ["H", "4a", 0.03, 0.0146, 0.7469], ["H", "4a", 0.0672, 0.3582, 0.693], ["H", "4a", 0.1126, 0.5068, 0.825], ["H", "4a", 0.3619, 0.4219, 0.9204], ["H", "4a", 0.3661, 0.3338, 0.5086], ["H", "4a", 0.4445, 0.1669, 0.19], ["H", "4a", 0.4931, 0.0254, 0.8197], ["O", "4a", 0.253, 0.3308, 0.8246], ["O", "4a", 0.3663, 0.394, 0.2842], ["N", "4a", 0.0194, 0.2976, 0.7247], ["N", "4a", 0.042, 0.432, 0.289], ["N", "4a", 0.0405, 0.1823, 0.4467], ["N", "4a", 0.0518, 0.1555, 0.0702], ["N", "4a", 0.1356, 0.2102, 0.4637], ["N", "4a", 0.1512, 0.1111, 0.0841], ["N", "4a", 0.205, 0.4058, 0.2068], ["N", "4a", 0.2783, 0.4875, 0.273], ["N", "4a", 0.2914, 0.0656, 0.5644], ["N", "4a", 0.314, 0.1036, 0.136], ["N", "4a", 0.4017, 0.477, 0.4752]], "relaxed_in": "r²SCAN+rVV10", "starting_structure": "a measured one from the Crystallography Open Database"}, "values": {"electron_mass_mₑ": 14, "electron_masses_by_direction_mₑ": {"along b": 4.7, "at 4° from a": "over 50", "at 4° from the normal to the ab plane": "over 50"}, "electron_density_of_states_mass_mₑ": 14, "effective_density_of_conduction_states_at_300_K_per_cm3": 1.4e+21, "conduction_bottom_at": "zone-boundary point k = (1, 0, 0)", "distance_to_the_next_conduction_band_eV": 0.0, "hole_mass_mₑ": 7.0, "hole_masses_by_direction_mₑ": {"at 4° from a": 4.7, "along b": 5.3, "at 4° from the normal to the ab plane": 33}, "hole_density_of_states_mass_mₑ": 6.9, "effective_density_of_valence_states_at_300_K_per_cm3": 4.5e+20, "valence_top_at": "zone-boundary point k = (0.5, 0.5, −0.5)", "distance_to_the_next_valence_band_eV": 0.0}, "ground_state": {"method": "r²SCAN+rVV10", "program": "dft", "energy_above_hull_meV_per_atom": 422, "magnetic_order": "none"}, "notes_on_the_results": {"notes": ["Electrons, whose edge lies at the zone-boundary point k = (1, 0, 0): 4.73 mₑ along b, 220 at 4° from a and 830 at 4° from the normal to the ab plane, with a harmonic mean of 13.8. Their density-of-states mass, with all bands and valleys, is 14.4 mₑ. Two bands meet at the edge, to within 5 meV.", "HSE06 puts the conduction bottom at Γ, so the electrons' masses may differ from these.", "The remaining notes are on the crystal's structure and ground state.", "Its volume ends 5% smaller than in the measured structure from which it began. The calculation leaves out thermal and zero-point expansion.", "In our tests on crystals of molecules, so narrow a gap in r²SCAN+rVV10 was typically 25 to 40% narrower than HSE06's, which may itself be too narrow."], "on_the_method": {"known_error": "We have no test on crystals of molecules or on bands as narrow as its electrons' and holes', whose masses depend strongly on the functional, and whose real carriers often hop as small polarons."}}, "run_times": {"this_property": ["r²SCAN+rVV10 single point with band energies, 6 runs (46 atoms, 40 k-points): from 11 s (bands at 21 k-points) to 2.5 min (bands at 320 k-points) on 16 vCPUs, summing to 6.8 min.", "BoltzTraP2, band interpolation and Boltzmann transport (46 atoms, 4 bands, 227 irreducible k-points): 4 s on 4 vCPUs (AMD EPYC).", "Together these used 1.8 vCPU-hours."]}}